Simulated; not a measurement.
{"formula": "SrGaO(BO3)", "space_group": "Pccn", "property": "phonon spectrum", "method": {"name": "harmonic phonons by finite displacements in r²SCAN", "program": "The DFT code for the forces and phonopy 4.13 for the interpolation, with our own scripts for the force constants and sums", "known_error": "In our tests of r²SCAN on insulators without moments, the highest optical frequency at Γ, without any longitudinal shift, was typically 1.3% from the measured one (91 crystals) and the entropy at 298 K 1.2% (62), with nine in ten within about 6 and 4%, but one soft polar mode was 30% too low."}, "notes": ["The force constants are from frozen waves at 8 distinct wavevectors, on a superlattice that is at least 11 Å across.", "The LO–TO splitting is from Born charges and ε∞ found by perturbation theory with r²SCAN.", "The sums over the modes are given whether or not the crystal survives to each temperature, and leave out anharmonicity and thermal expansion.", "An instability between the calculated wavevectors could be missed, as could a weak one to a uniform strain.", "The Debye temperature is that of a Debye spectrum with the same mean frequency, and can lie far from the usual one, which rests on the sound waves.", "The dispersion's lines are in the reciprocal axes of the conventional cell, and run from Γ up to the wave that doubles the primitive cell. A point with * is interpolated, which is least sure for the lowest branches, and can make a real mode imaginary. At ζ = 0 the longitudinal modes have their shift for that direction. Only the lowest and the highest modes are listed, and … stands for the rest.", "Wavevectors q are in the reciprocal axes of the conventional cell.", "The remaining notes are on the crystal's structure and ground state.", "The gap in r²SCAN is typically 20 to 30% too narrow, by our tests."], "structure": {"cell": {"a": 8.943, "b": 15.324, "c": 5.809}, "sites": [["Sr", "8e", 0.1171, 0.1489, 0.1121], ["Ga", "8e", 0.2387, 0.5512, 0.1292], ["B", "8e", 0.019, 0.6437, 0.8671], ["O", "8e", 0.0708, 0.6177, 0.0818], ["O", "8e", 0.0969, 0.6236, 0.6676], ["O", "8e", 0.1113, 0.1893, 0.6484], ["O", "8e", 0.2259, 0.0196, 0.8812]], "relaxed_in": "r²SCAN", "starting_structure": "a measured one from the Crystallography Open Database"}, "values": {"has_imaginary_modes": false, "highest_frequency_cm-1": 1372, "optical_frequencies_at_gamma_cm-1": [41, 41, 49, 51, 57, 57, 77, 78, 82, 87, 90, 92, 95, 95, 96, 98, 101, 104, 105, 109, 109, 114, 116, 118, 120, 125, 128, 129, 130, 133, 135, 137, 139, 141, 143, 143, 149, 157, 158, 159, 162, 163, 168, 174, 177, 177, 178, 182, 183, 189, 194, 202, 204, 219, 221, 232, 232, 235, 236, 237, 238, 238, 240, 241, 242, 243, 245, 247, 252, 264, 270, 274, 275, 277, 282, 284, 289, 289, 291, 296, 306, 306, 327, 331, 345, 347, 348, 349, 350, 360, 361, 362, 362, 440, 441, 448, 449, 452, 452, 453, 457, 569, 569, 573, 573, 573, 574, 599, 623, 633, 633, 634, 637, 641, 641, 643, 650, 650, 652, 652, 654, 705, 706, 707, 708, 709, 710, 711, 713, 713, 714, 714, 717, 718, 720, 720, 722, 728, 728, 728, 729, 961, 962, 963, 965, 965, 966, 968, 971, 1209, 1209, 1213, 1213, 1251, 1251, 1259, 1259, 1294, 1297, 1302, 1307, 1317, 1337, 1352, 1372], "frequencies_at_zone_boundary_cm-1": {"q = (0, 1/2, 0)": [22, 22, 27, 27, 49, 49, 58, 58, 60, 60, 78, 78, 85, 85, 90, 90, 97, 97, 98, 98, 104, 104, 112, 112, 117, 117, 125, 125, 127, 127, 128, 128, 139, 139, 140, 140, 141, 141, 143, 143, 156, 156, 165, 165, 167, 167, 176, 176, 179, 179, 182, 182, 192, 192, 203, 203, 220, 220, 233, 233, 234, 234, 238, 238, 241, 241, 242, 242, 246, 246, 250, 250, 267, 267, 275, 275, 279, 279, 288, 288, 293, 293, 296, 296, 332, 332, 340, 340, 346, 346, 350, 350, 360, 360, 362, 362, 444, 444, 451, 451, 451, 451, 455, 455, 569, 569, 573, 573, 574, 574, 623, 623, 633, 633, 637, 637, 641, 641, 650, 650, 652, 652, 655, 655, 706, 706, 708, 708, 710, 710, 713, 713, 714, 714, 717, 717, 720, 720, 722, 722, 728, 728, 729, 729, 962, 962, 964, 964, 965, 965, 971, 971, 1209, 1209, 1213, 1213, 1251, 1251, 1259, 1259, 1295, 1295, 1305, 1305, 1341, 1341, 1365, 1365], "q = (1/2, 1/2, 0)": [34, 34, 57, 57, 60, 60, 68, 68, 76, 76, 76, 76, 87, 87, 88, 88, 96, 96, 103, 103, 110, 110, 113, 113, 118, 118, 121, 121, 123, 123, 130, 130, 133, 133, 135, 135, 148, 148, 149, 149, 151, 151, 162, 162, 164, 164, 166, 166, 172, 172, 180, 180, 189, 189, 195, 195, 218, 218, 221, 221, 236, 236, 236, 236, 240, 240, 246, 246, 247, 247, 264, 264, 276, 276, 279, 279, 280, 280, 286, 286, 296, 296, 303, 303, 317, 317, 333, 333, 341, 341, 353, 353, 354, 354, 368, 368, 444, 444, 451, 451, 451, 451, 478, 478, 572, 572, 572, 572, 590, 590, 590, 590, 633, 633, 633, 633, 641, 641, 643, 643, 651, 651, 659, 659, 704, 704, 710, 710, 712, 712, 713, 713, 714, 714, 716, 716, 717, 717, 718, 718, 728, 728, 730, 730, 962, 962, 965, 965, 968, 968, 971, 971, 1210, 1210, 1214, 1214, 1251, 1251, 1258, 1258, 1289, 1289, 1336, 1336, 1340, 1340, 1369, 1369], "q = (1/2, 0, 0)": [46, 46, 53, 53, 64, 64, 70, 70, 72, 72, 74, 74, 86, 86, 92, 92, 95, 95, 97, 97, 109, 109, 116, 116, 116, 116, 118, 118, 124, 124, 132, 132, 133, 133, 141, 141, 144, 144, 151, 151, 153, 153, 160, 160, 166, 166, 167, 167, 172, 172, 180, 180, 189, 189, 195, 195, 219, 219, 220, 220, 236, 236, 237, 237, 241, 241, 242, 242, 249, 249, 263, 263, 276, 276, 279, 279, 283, 283, 285, 285, 299, 299, 301, 301, 317, 317, 331, 331, 341, 341, 353, 353, 354, 354, 368, 368, 444, 444, 446, 446, 454, 454, 481, 481, 571, 571, 574, 574, 584, 584, 593, 593, 633, 633, 634, 634, 641, 641, 643, 643, 651, 651, 659, 659, 704, 704, 709, 709, 713, 713, 713, 713, 714, 714, 715, 715, 716, 716, 718, 718, 728, 728, 730, 730, 961, 961, 966, 966, 968, 968, 971, 971, 1209, 1209, 1214, 1214, 1251, 1251, 1258, 1258, 1289, 1289, 1332, 1332, 1343, 1343, 1371, 1371], "q = (0, 0, 1/2)": [60, 60, 68, 68, 72, 72, 80, 80, 81, 81, 86, 86, 91, 91, 94, 94, 100, 100, 107, 107, 112, 112, 114, 114, 116, 116, 124, 124, 128, 128, 131, 131, 139, 139, 145, 145, 151, 151, 155, 155, 157, 157, 162, 162, 170, 170, 176, 176, 201, 201, 206, 206, 207, 207, 216, 216, 226, 226, 231, 231, 236, 236, 241, 241, 246, 246, 247, 247, 266, 266, 274, 274, 276, 276, 278, 278, 279, 279, 280, 280, 286, 286, 296, 296, 306, 306, 316, 316, 355, 355, 357, 357, 358, 358, 359, 359, 433, 433, 435, 435, 446, 446, 447, 447, 566, 566, 567, 567, 573, 573, 575, 575, 638, 638, 639, 639, 640, 640, 640, 640, 692, 692, 693, 693, 698, 698, 706, 706, 708, 708, 715, 715, 717, 717, 721, 721, 724, 724, 724, 724, 728, 728, 733, 733, 960, 960, 961, 961, 962, 962, 962, 962, 1248, 1248, 1259, 1259, 1262, 1262, 1288, 1288, 1302, 1302, 1309, 1309, 1321, 1321, 1326, 1326], "q = (1/2, 1/2, 1/2)": [63, 63, 71, 71, 72, 72, 75, 75, 84, 84, 87, 87, 96, 96, 99, 99, 101, 101, 104, 104, 108, 108, 118, 118, 118, 118, 125, 125, 136, 136, 140, 140, 142, 142, 142, 142, 145, 145, 148, 148, 154, 154, 167, 167, 170, 170, 173, 173, 197, 197, 198, 198, 201, 201, 210, 210, 233, 233, 234, 234, 246, 246, 247, 247, 255, 255, 258, 258, 264, 264, 266, 266, 270, 270, 274, 274, 276, 276, 277, 277, 285, 285, 296, 296, 307, 307, 315, 315, 356, 356, 356, 356, 357, 357, 358, 358, 434, 434, 435, 435, 446, 446, 447, 447, 568, 568, 569, 569, 571, 571, 572, 572, 639, 639, 639, 639, 639, 639, 640, 640, 695, 695, 695, 695, 696, 696, 700, 700, 709, 709, 712, 712, 713, 713, 716, 716, 726, 726, 728, 728, 734, 734, 737, 737, 961, 961, 961, 961, 962, 962, 962, 962, 1247, 1247, 1252, 1252, 1256, 1256, 1263, 1263, 1307, 1307, 1308, 1308, 1333, 1333, 1340, 1340], "q = (0, 1/2, 1/2)": [67, 67, 67, 67, 73, 73, 73, 73, 83, 83, 83, 83, 93, 93, 93, 93, 104, 104, 104, 104, 111, 111, 111, 111, 121, 121, 121, 121, 129, 129, 129, 129, 145, 145, 145, 145, 151, 151, 151, 151, 158, 158, 158, 158, 174, 174, 174, 174, 202, 202, 202, 202, 213, 213, 213, 213, 228, 228, 228, 228, 239, 239, 239, 239, 247, 247, 247, 247, 269, 269, 269, 269, 277, 277, 277, 277, 281, 281, 281, 281, 289, 289, 289, 289, 312, 312, 312, 312, 356, 356, 356, 356, 359, 359, 359, 359, 434, 434, 434, 434, 446, 446, 446, 446, 567, 567, 567, 567, 574, 574, 574, 574, 639, 639, 639, 639, 640, 640, 640, 640, 693, 693, 693, 693, 701, 701, 701, 701, 712, 712, 712, 712, 719, 719, 719, 719, 724, 724, 724, 724, 731, 731, 731, 731, 961, 961, 961, 961, 962, 962, 962, 962, 1251, 1251, 1251, 1251, 1276, 1276, 1276, 1276, 1307, 1307, 1307, 1307, 1323, 1323, 1323, 1323], "q = (1/2, 0, 1/2)": [69, 69, 69, 69, 73, 73, 73, 73, 86, 86, 86, 86, 92, 92, 92, 92, 104, 104, 104, 104, 112, 112, 112, 112, 124, 124, 124, 124, 137, 137, 137, 137, 142, 142, 142, 142, 146, 146, 146, 146, 161, 161, 161, 161, 172, 172, 172, 172, 197, 197, 197, 197, 206, 206, 206, 206, 233, 233, 233, 233, 247, 247, 247, 247, 256, 256, 256, 256, 265, 265, 265, 265, 269, 269, 269, 269, 282, 282, 282, 282, 287, 287, 287, 287, 312, 312, 312, 312, 356, 356, 356, 356, 358, 358, 358, 358, 435, 435, 435, 435, 446, 446, 446, 446, 569, 569, 569, 569, 571, 571, 571, 571, 639, 639, 639, 639, 640, 640, 640, 640, 695, 695, 695, 695, 698, 698, 698, 698, 710, 710, 710, 710, 716, 716, 716, 716, 726, 726, 726, 726, 736, 736, 736, 736, 961, 961, 961, 961, 962, 962, 962, 962, 1249, 1249, 1249, 1249, 1260, 1260, 1260, 1260, 1307, 1307, 1307, 1307, 1337, 1337, 1337, 1337]}, "dispersion_cm-1": {"(ζ, 0, 0)": {"ζ = 0": [0, 0, 0, 41, 41, 49, 51, 57, 57, 77, 78, 82, 87, 90, 91, 95, 95, "…", 1317, 1337, 1352, 1370, 1372], "ζ = 1/4*": [23, 27, 46, 50, 56, 56, 63, 64, 66, 74, 80, 84, 85, 86, 87, 90, "…", 1332, 1343, 1347, 1370, 1372], "ζ = 1/2": [46, 46, 53, 53, 64, 64, 70, 70, 71, 71, 74, 74, 86, 86, 92, 92, 95, 95, 97, 97, 109, 109, 115, 115, 116, 116, 118, 118, 124, 124, "…", 1258, 1258, 1289, 1289, 1332, 1332, 1343, 1343, 1371, 1371]}, "(0, ζ, 0)": {"ζ = 0": [0, 0, 0, 41, 41, 49, 51, 57, 57, 77, 78, 82, 87, 90, 91, 95, 95, "…", 1307, 1337, 1350, 1352, 1372], "ζ = 1/4*": [11, 13, 25, 34, 40, 49, 55, 57, 58, 78, 78, 80, 80, 87, 90, "…", 1306, 1338, 1345, 1358, 1370], "ζ = 1/2": [22, 22, 27, 27, 49, 49, 58, 58, 60, 60, 78, 78, 85, 85, 90, 90, 97, 97, 98, 98, 104, 104, 112, 112, 117, 117, 125, 125, 127, 127, "…", 1259, 1259, 1295, 1295, 1305, 1305, 1341, 1341, 1365, 1365]}, "(0, 0, ζ)": {"ζ = 0": [0, 0, 0, 41, 41, 49, 51, 57, 57, 77, 78, 82, 90, 91, 93, 95, 97, "…", 1307, 1317, 1337, 1352, 1372], "ζ = 1/4*": [31, 38, 56, 59, 60, 63, 65, 74, 78, 85, 87, 93, 94, 96, 96, "…", 1310, 1312, 1326, 1341, 1353], "ζ = 1/2": [61, 61, 68, 68, 72, 72, 80, 80, 81, 81, 86, 86, 91, 91, 94, 94, 100, 100, 107, 107, 112, 112, 114, 114, 116, 116, 124, 124, 128, 128, "…", 1288, 1288, 1302, 1302, 1309, 1309, 1321, 1321, 1326, 1326]}}, "density_of_states": {"bin_width_cm-1": 100, "percent_of_modes": [10, 21, 18, 8, 5, 4, 8, 12, 0, 5, 0, 0, 6, 4]}, "mean_frequency_cm-1": 459, "mean_frequency_by_element_cm-1": {"Sr": 138, "Ga": 256, "B": 894, "O": 481}, "debye_temperature_of_the_mean_frequency_K": 880, "widest_gap_cm-1": 238, "branch_groups": [{"branches": 96, "range_cm-1": [0, 368], "kinetic_energy_percent": {"O": 51, "Sr": 25, "Ga": 20}}, {"branches": 8, "range_cm-1": [433, 486], "kinetic_energy_percent": {"O": 60, "Ga": 20, "B": 20}}, {"branches": 40, "range_cm-1": [566, 737], "kinetic_energy_percent": {"O": 75, "B": 18}}, {"branches": 8, "range_cm-1": [960, 971], "kinetic_energy_percent": {"O": 99}}, {"branches": 16, "range_cm-1": [1209, 1372], "kinetic_energy_percent": {"B": 73, "O": 27}}], "zero_point_energy_meV_per_atom": 85.3, "vibrational_free_energy_meV_per_atom": {"50 K": 85, "100 K": 83, "200 K": 73, "298 K": 57, "600 K": -27, "1000 K": -190}, "vibrational_entropy_J_per_K_mol_atoms": {"50 K": 1.7, "100 K": 5.7, "200 K": 13.2, "298 K": 19.4, "600 K": 33.1, "1000 K": 44.7}, "isochoric_heat_capacity_J_per_K_mol_atoms": {"50 K": 3.5, "100 K": 8.2, "200 K": 13.7, "298 K": 17.0, "600 K": 21.8, "1000 K": 23.6}, "isochoric_specific_heat_at_298_K_J_per_g_K": 0.514, "mean_on_site_force_constant_N_per_m": {"Sr": 121, "Ga": 404, "B": 620, "O": 310}, "rms_displacement_along_one_axis_at_298_K_Å": {"Sr": 0.093, "Ga": 0.085, "B": 0.095, "O": 0.111}, "rms_displacement_along_one_axis_at_0_K_Å": {"Sr": 0.041, "Ga": 0.039, "B": 0.056, "O": 0.062}, "rms_displacement_by_axis_at_298_K_Å": {"Sr": {"a": 0.087, "b": 0.096, "c": 0.096}, "Ga": {"a": 0.088, "b": 0.095, "c": 0.071}, "B": {"a": 0.086, "b": 0.102, "c": 0.096}, "O": {"a": 0.111, "b": 0.122, "c": 0.1}}}, "ground_state": {"method": "r²SCAN", "program": "dft", "energy_above_hull_meV_per_atom": 0, "magnetic_order": "none"}, "notes_on_the_results": {"notes": ["The optical frequencies at Γ are without the shift of the longitudinal modes, which takes none above the highest.", "The zone's boundary is listed only where a wave doubles the cell. The softest mode there has 39% of its kinetic energy on Sr, 30% on Ga and 27% on O, and moves the atoms mostly along c."]}, "run_times": {"this_property": ["r²SCAN single point, 194 runs: from 28 s (56 atoms, 32 k-points) to 2.2 min (112 atoms, 16 k-points) on 16 vCPUs, summing to 3.7 h.", "r²SCAN DFPT permittivity and Born charges with their ground state (56 atoms, 12 k-points, further k-points of its own for the field's response): 64 s on 16 vCPUs (AMD EPYC).", "phonopy, phonon spectrum and thermal properties from given force constants (56 atoms): 14 s on 4 vCPUs (AMD EPYC).", "phonopy, phonon density of states from given force constants (56 atoms): 5 s on 4 vCPUs (AMD EPYC).", "phonopy, phonon dispersion from given force constants (56 atoms): 3 s on 4 vCPUs (AMD EPYC).", "Together these used 59 vCPU-hours."]}}